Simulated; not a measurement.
{"formula": "Sr2Au4In3Bi", "space_group": "P-4m2", "property": "plasma frequency and Fermi velocity", "method": {"name": "r²SCAN", "program": "The DFT code and BoltzTraP2 26.3.1", "known_error": "In our tests on 28 metals, its plasma frequencies missed the measured ones by 13% in the median and were mostly too high, most of all in the magnets Fe and FeSn, at 1.7 and 2.6 times the measured."}, "notes": ["BoltzTraP2 interpolated the bands from 528 irreducible k-points. The sums over the Fermi surface are at 300 K, without spin–orbit coupling. The plasma frequency is Drude's, unscreened. All electrons are taken to have one mean free path λ, which isn't calculated. Correlations that make electrons heavier are left out."], "structure": {"cell": {"a": 4.76, "c": 11.442}, "sites": [["Sr", "2g", 0, 0.5, 0.2369], ["Au", "1a", 0, 0, 0], ["Au", "1b", 0.5, 0.5, 0], ["Au", "2g", 0, 0.5, 0.6468], ["In", "1c", 0.5, 0.5, 0.5], ["In", "2g", 0, 0.5, 0.8804], ["Bi", "1d", 0, 0, 0.5]], "relaxed_in": "r²SCAN", "starting_structure": "a calculated one from the Alexandria database"}, "values": {"plasma_frequency_eV": 4.41, "rms_fermi_velocity_1e5_m_per_s": 6.38, "resistivity_times_mean_free_path_1e-16_ohm_m2": 17.0, "lowest_plasma_frequency_eV": 2.69, "highest_plasma_frequency_eV": 5.05, "resistivity_times_mean_free_path_along_best_axis_1e-16_ohm_m2": 13.2, "resistivity_times_mean_free_path_along_worst_axis_1e-16_ohm_m2": 40.8}, "ground_state": {"method": "r²SCAN", "program": "dft", "energy_above_hull_meV_per_atom": 77, "magnetic_order": "none"}, "notes_on_the_results": {"notes": ["The plasma frequency is 5.05 eV in the ab plane and 2.69 along c, with a root mean square of 4.41. On their own k-mesh, these sums have 0.47 states per eV and atom at the Fermi level.", "The resistivity times λ is 13.2 × 10⁻¹⁶ Ω m² in the ab plane and 40.8 along c, with a harmonic mean of 17.0."]}, "run_times": {"this_property": ["r²SCAN single point with band energies (10 atoms, 192 k-points, bands at 40 k-points): 49 s on 4 vCPUs (AMD EPYC).", "r²SCAN single point with band energies, 6 runs (10 atoms, 192 k-points): from 16 s (bands at 92 k-points) to 59 s (bands at 320 k-points) on 16 vCPUs (AMD EPYC), summing to 3.5 min.", "BoltzTraP2, band interpolation and Boltzmann transport, 4 runs (10 atoms, 6 bands): from 7 s (40 irreducible k-points) to 10 s (528 irreducible k-points) on 4 vCPUs (AMD EPYC), summing to 33 s.", "Together these used 62 vCPU-minutes."]}}